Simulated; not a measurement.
{"formula": "AcAu3Sc4O12", "space_group": "Im-3", "property": "spin–orbit splittings at the band edges", "method": {"name": "r²SCAN with spin–orbit coupling", "program": "dft", "known_error": "In our tests on 11 semiconductors with no atom heavier than tellurium, r²SCAN's split-off energies were typically 5% under the measured ones (in Carrier and Wei, arXiv:cond-mat/0403409), while its gaps are usually too narrow, and its spin splittings have had only one test against measurement (Sakano et al., arXiv:1205.3005)."}, "notes": ["The bands, and so the gap, were made self-consistent with spin–orbit coupling, with no atom moved.", "The crystal has an inversion, which with time reversal keeps every level twofold, so no band's spins are split.", "The remaining notes are on the crystal's structure and ground state.", "In our tests on compounds of Rh, Ir, Pd, Pt or Au with oxygen or a halogen, the gap in r²SCAN was typically 30 to 50% narrower than HSE06's, which may itself be too wide."], "structure": {"cell": {"a": 7.885}, "sites": [["Au", "6b", 0, 0.5, 0.5], ["Sc", "8c", 0.25, 0.25, 0.25], ["Ac", "2a", 0, 0, 0], ["O", "24g", 0, 0.1668, 0.3042]], "relaxed_in": "r²SCAN", "starting_structure": "a calculated one from the Alexandria database"}, "values": {"r²SCAN_gap_without_the_coupling_eV": 2.09, "r²SCAN_gap_with_the_coupling_eV": 2.08, "valence_top_at": "N", "conduction_bottom_at": "Γ", "valence_spin_splitting_meV": 0, "valence_spin_splitting_coefficient_α_eV_Å": 0, "conduction_split_off_energy_eV": 0.017, "conduction_spin_splitting_meV": 0, "conduction_spin_splitting_coefficient_α_eV_Å": 0}, "ground_state": {"method": "r²SCAN", "program": "dft", "energy_above_hull_meV_per_atom": 0, "magnetic_order": "none"}, "notes_on_the_results": {"notes": ["Without the coupling, the conduction edge at Γ is a threefold level. With it, the edge there is twofold, counting spins, and a fourfold level lies 17 meV higher, which is the split-off energy.", "Without the coupling, the valence edge isn't a threefold level that lies clear of the other bands, so it gets no split-off energy."]}, "run_times": {"this_property": ["r²SCAN+SOC single point with band energies (20 atoms, 32 k-points, with a search for the band edges over many further k-points): 1.9 min on 16 vCPUs (Intel Xeon)."]}}